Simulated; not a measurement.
{"formula": "Ca2PdIn3", "space_group": "Pmm2", "property": "relaxed structure and formation energy", "method": {"name": "r²SCAN", "program": "dft", "known_error": "On alloys and other crystals with few anions or none in our tests, it missed measured formation enthalpies by 0.05 eV per atom and volumes by 1.5% on average. Its competing phases and elements may have used any of our builds. Put on one zero, their energies agreed within 0.13 meV per atom in nine of ten, but about one magnetic run in fifty ended in another state."}, "notes": ["A learned potential took the relaxation's first steps, and DFT finished it. No distortion of lower symmetry was looked for, except any that an order of spins or orbitals brings, so the crystal may be unstable against one.", "The hull is built from a list of measured and predicted phases of these elements, in the same method. Most of those were relaxed by a learned potential and then loosely by DFT, which in a few left the potential's cell as it was.", "In our tests the cohesive energies of 22 transition metals missed by 0.4 eV per atom on average, and a compound carries its elements' errors in proportion.", "The states at the Fermi level are averaged over about 0.1 eV.", "A label such as Ca1 counts that element's sites, in the structure's order.", "The formation energy is relative to fcc Ca, fcc Pd (ferromagnetic in r²SCAN, unlike the real metal; the moments lower that metal by about 10 meV per Pd atom) and tetragonal In.", "Our list of phases has no other structure of this formula, so none was compared."], "values": {"formation_energy_eV_per_atom": -0.608, "energy_above_hull_meV_per_atom": 74, "cohesive_energy_eV_per_atom": 3.19, "band_gap_eV": 0.0, "states_at_fermi_level_per_eV_per_atom": 0.4, "unenhanced_sommerfeld_coefficient_mJ_per_K2_per_mol_of_atoms": 0.93, "density_g_per_cm3": 5.84, "volume_Å3_per_atom": 25.19, "magnetic_order": "none", "dimensions_of_bonding": 3, "is_polar": true, "nearest_neighbours_Å": {"Pd–In": 2.72, "In–In": 2.86, "Ca–In": 3.19, "Ca–Pd": 3.2}, "neighbours": {"Ca1": "2 Pd at 3.20 Å, 10 In (4 at 3.28, 4 at 3.43 and 2 at 3.70 Å) and 2 Ca at 3.72 Å", "Ca2": "8 In (2 at 3.19, 4 at 3.35 and 2 at 3.55 Å), 4 Pd at 3.28 Å and 2 Ca at 3.72 Å", "Pd": "3 In (1 at 2.72 and 2 at 2.73 Å) and 6 Ca (2 at 3.20 and 4 at 3.28 Å)", "In1": "1 Pd at 2.72 Å, 2 In at 2.86 Å and 6 Ca (4 at 3.35 and 2 at 3.70 Å)", "In2": "2 Pd at 2.73 Å, 1 In at 2.90 Å and 6 Ca (2 at 3.19 and 4 at 3.28 Å)", "In3": "3 In (2 at 2.86 and 1 at 2.90 Å) and 6 Ca (4 at 3.43 and 2 at 3.55 Å)"}, "shortest_distances_of_other_pairs_Å": {"Pd–Pd": 3.72}, "lowest_mixture_of_other_formulas": [{"formula": "CaIn2", "space_group": "P6_3/mmc", "share_of_atoms": 0.5, "formation_energy_eV_per_atom": -0.594, "structure_is_from": "the Materials Project"}, {"formula": "CaPdIn", "space_group": "Pnma", "share_of_atoms": 0.5, "formation_energy_eV_per_atom": -0.771, "structure_is_from": "the Materials Project"}], "energy_above_that_mixture_meV_per_atom": 74}, "structure": {"cell": {"a": 3.715, "b": 4.774, "c": 8.521}, "sites": [["Ca", "1a", 0, 0, 0], ["Ca", "1b", 0, 0.5, 0.4549], ["Pd", "1c", 0.5, 0, 0.3051], ["In", "1c", 0.5, 0, 0.6249], ["In", "1d", 0.5, 0.5, 0.1501], ["In", "1d", 0.5, 0.5, 0.8093]], "relaxed_in": "r²SCAN", "before_relaxation": {"source": "a calculated one from the Alexandria database", "space_group": "Pmm2", "cell": {"a": 3.706, "b": 4.826, "c": 8.575}, "sites": [["Ca", "1a", 0, 0, 0], ["Ca", "1b", 0, 0.5, 0.4549], ["Pd", "1c", 0.5, 0, 0.3029], ["In", "1c", 0.5, 0, 0.6239], ["In", "1d", 0.5, 0.5, 0.1493], ["In", "1d", 0.5, 0.5, 0.8089]]}}, "notes_on_the_results": {"notes": ["No moments survive from a start with parallel spins."]}, "run_times": {"relaxation_and_ground_state": ["The learned potential PET-MAD, first guess at the structure, which DFT may not use (6 atoms): 11 s on 4 vCPUs (AMD EPYC).", "r²SCAN single point, 4 runs (6 atoms): from 10 s (210 k-points, light settings) to 22 s (594 k-points) on 4 vCPUs (AMD EPYC), summing to 63 s.", "r²SCAN relaxation (6 atoms, 252 k-points, 5 steps): 21 s on 4 vCPUs (AMD EPYC).", "r²SCAN single point with band energies (6 atoms, 288 k-points, bands at 275 k-points): 10 s on 16 vCPUs (AMD EPYC).", "Together these used 9.0 vCPU-minutes."]}}